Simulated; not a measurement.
{"formula": "MnCo5", "space_group": "P-62m", "property": "electric field gradients and quadrupole couplings", "method": {"name": "r²SCAN", "program": "dft", "known_error": "In our tests on 74 crystals, none a known magnet or with a U, 83 quadrupole couplings lay typically 10% from the measured ones, but small ones can be far off, and in four salts with nearly degenerate d orbitals Fe's Mössbauer splittings were mostly 1.6 to 3 times too large."}, "notes": ["The gradients are for atoms at rest. Vzz is the tensor's principal value of largest size. A coupling is the size of eQVzz/h, for the isotope's tabulated quadrupole moment Q (Stone, IAEA, INDC(NDS)-0833, 2021). A site's number counts its element's sites in the structure's order.", "The gradients are those of the magnetic state, whose order, uneven filling of the orbitals or slight distortion can give a site a gradient or an asymmetry that the structure's symmetry forbids. Where it makes a site's atoms differ, the largest is given. An NQR line leaves out the hyperfine field of that order, which would split it.", "The remaining notes are on the crystal's structure and ground state.", "r²SCAN puts the magnetic metals Cr, Fe and Co too low in energy beside many of their compounds, so one that has been made can seem unstable, most of all where that element is among its competing phases.", "r²SCAN can give a metal moments that are too large, or that the real one lacks, and can choose the wrong order."], "caution": "Some of these results are doubtful; see the notes after them.", "values": {"sites": {"Mn": {"Vzz_1e21_V_per_m2": -0.78, "asymmetry": 0.0, "isotope": "55Mn", "quadrupole_coupling_size_MHz": 6.25, "highest_NQR_line_MHz": 1.87}, "Co1": {"Vzz_1e21_V_per_m2": 2.0, "asymmetry": 0.0, "Vzz_axis": "along c", "isotope": "59Co", "quadrupole_coupling_size_MHz": 20.3, "highest_NQR_line_MHz": 4.35}, "Co2": {"Vzz_1e21_V_per_m2": -2.88, "asymmetry": 0.29, "Vzz_axis": "at right angles to c (towards a neighbouring Co)", "isotope": "59Co", "quadrupole_coupling_size_MHz": 29.3, "highest_NQR_line_MHz": 6.22}}}, "structure": {"cell": {"a": 4.308, "c": 4.198}, "sites": [["Mn", "1a", 0, 0, 0], ["Co", "2c", "1/3", "2/3", 0], ["Co", "3g", 0.336, 0, 0.5]], "relaxed_in": "r²SCAN", "starting_structure": "a calculated one from the Alexandria database"}, "ground_state": {"method": "r²SCAN", "program": "dft", "energy_above_hull_meV_per_atom": 160, "magnetic_order": "ferromagnetic"}, "notes_on_the_results": {"notes": ["By Löwdin's projections, Co1's d orbitals hold 7.79 electrons, and dxy + dx²−y² − (dxz + dyz)/2 − dz² is +0.09, with z along the axis of Vzz; Co2's d orbitals hold 7.76 electrons, and dxy + dx²−y² − (dxz + dyz)/2 − dz² is −0.11, with z along the axis of Vzz. These counts move charge from anions to cations, so they compare only between sites with like neighbours, and to about 0.03 electron. A positive imbalance makes Vzz more positive, but uneven p orbitals, which aren't counted, often outweigh it.", "At Mn, a coarser mesh of k-points may change the gradient by up to a quarter, or by 0.04 × 10²¹ V/m² where it is small."]}, "run_times": {"this_property": ["r²SCAN single point with electric field gradients (6 atoms, 7,220 k-points, spin-polarised): 95 s on 16 vCPUs (AMD EPYC).", "r²SCAN single point with electric field gradients (6 atoms, 15×15×15 k-mesh, spin-polarised): 2.5 min on 4 vCPUs (AMD EPYC).", "r²SCAN single point (6 atoms, 12×12×12 k-mesh, spin-polarised): 1.9 min on 4 vCPUs (AMD EPYC).", "Together these used 43 vCPU-minutes."]}}